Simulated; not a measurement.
{"formula": "Y4GaSiN", "space_group": "Cmcm", "property": "plasma frequency and Fermi velocity", "method": {"name": "r²SCAN", "program": "The DFT code and BoltzTraP2 26.3.1", "known_error": "In our tests on 28 metals, its plasma frequencies missed the measured ones by 13% in the median and were mostly too high, most of all in the magnets Fe and FeSn, at 1.7 and 2.6 times the measured."}, "notes": ["BoltzTraP2 interpolated the bands from 290 irreducible k-points. The sums over the Fermi surface are at 300 K, without spin–orbit coupling. The plasma frequency is Drude's, unscreened. All electrons are taken to have one mean free path λ, which isn't calculated. Correlations that make electrons heavier are left out."], "caution": "Some of these results are doubtful; see the notes after them.", "structure": {"cell": {"a": 6.485, "b": 15.331, "c": 6.483}, "sites": [["Y", "4c", 0, 0.0809, 0.25], ["Y", "4c", 0, 0.4195, 0.25], ["Y", "8d", 0.25, 0.25, 0], ["Ga", "4c", 0, 0.6132, 0.25], ["Si", "4c", 0, 0.8866, 0.25], ["N", "4c", 0, 0.2484, 0.25]], "relaxed_in": "r²SCAN", "starting_structure": "a calculated one from the Alexandria database"}, "values": {"plasma_frequency_eV": 1.33, "rms_fermi_velocity_1e5_m_per_s": 3.76, "resistivity_times_mean_free_path_1e-16_ohm_m2": 114, "lowest_plasma_frequency_eV": 1.1, "highest_plasma_frequency_eV": 1.7, "resistivity_times_mean_free_path_along_best_axis_1e-16_ohm_m2": 80.5, "resistivity_times_mean_free_path_along_worst_axis_1e-16_ohm_m2": 147}, "ground_state": {"method": "r²SCAN", "program": "dft", "energy_above_hull_meV_per_atom": 78, "magnetic_order": "none"}, "notes_on_the_results": {"notes": ["The plasma frequency is 1.70 eV along b, 1.12 along c and 1.10 along a, with a root mean square of 1.33. On their own k-mesh, these sums have 0.11 states per eV and atom at the Fermi level.", "The resistivity times λ is 80.5 × 10⁻¹⁶ Ω m² along b, 139 along c and 147 along a, with a harmonic mean of 114.", "In this method it has few carriers, whose number rests on a slight overlap of the bands, so these figures are only rough.", "The remaining notes are on the crystal's structure and ground state.", "The ground state's bands, in r²SCAN, touch or overlap only slightly, and that functional can close a real gap."]}, "run_times": {"this_property": ["r²SCAN single point with band energies, 5 runs (14 atoms, 144 k-points): from 10 s (bands at 117 k-points) to 17 s (bands at 290 k-points) on 16 vCPUs, summing to 69 s.", "BoltzTraP2, band interpolation and Boltzmann transport, 3 runs (14 atoms, 7 bands): from 2 s (50 irreducible k-points) to 3 s (117 irreducible k-points) on 4 vCPUs (AMD EPYC), summing to 7 s.", "Together these used 19 vCPU-minutes."]}}